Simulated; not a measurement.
{"material": "amorphous Sn₅₂Zn₃₅W₁₃ oxide", "nominal_atomic_percent": {"O": 64.03, "Sn": 18.71, "W": 4.68, "Zn": 12.59}, "how_its_cells_were_made": "The learned potential PET-MAD-S 1.6 cooled 6 melts of about 102 atoms (starting temperature 3100 to 3700 K) at 69 to 81 K/ps, with its pressure corrected to DFT's, to 45% of their starting temperature, and then to 300 K in a few ps. VASP, in r²SCAN+rVV10 without spin, then relaxed each glass's atoms and volume at 0 K. Springs kept the hot anions from pairing. So fast a quench leaves more disorder than a real glass has, and the composition may really crystallise or unmix.", "cells": 6, "density": {"method": "The volume that VASP's r²SCAN+rVV10 gave after the learned potential's quench.", "known_error": "It was 4% from the measured density (root mean square) in 45 oxide glasses and dense films.", "g_per_cm3": 6.56}, "thermal_conductivity": {"method": "Calculated by the harmonic theory of Allen and Feldman, in r²SCAN+rVV10 without spin, by our plane-wave PAW DFT code. That relaxed each cell's atoms again at its volume, to 0.003 eV/Å, and found its force constants by perturbation theory, at 500 eV and Γ. They were interpolated to 4×4×4 wavevectors, with the long-ranged forces of the Born charges. A mode's diffusivity sums its couplings to the others by the heat flux, and we gave that sum's delta function a Gaussian's standard deviation of 0.98 to 1.1 meV, which is four spacings of the lower half of the modes. The modes have Bose–Einstein statistics, and the structure is frozen at every temperature. Anharmonicity, the long free paths of sound waves, any electrons' heat and a film's interfaces are left out.", "known_error": "It usually reads low, and it failed its check on films. For about 55 bulk oxide glasses at room temperature, it gave a median 0.8 of the measured value, and 0.65 to 1.1 for eight in ten. About a quarter of those were measured as diffusivities, which we multiplied by our own heat capacities. For 19 oxide and nitride films the median was 0.8 too, but that range was 0.5 to 1.6, and it predicted the changes between one laboratory's films no better than assuming none. In–Zn and In–Ga–Zn oxides read 0.45 to 0.75, and no oxide of Hf or Zr could be checked. Other temperatures are nearly unchecked, and the cold values can be much lower still, as Si₃N₄'s was at 100 K.", "numerical_tests": "In tests on three to fourteen oxide cells each, other k-points, a higher cutoff or HSE06 moved the value at 300 K by under 2%. Twice the atoms moved Al₂O₃'s by 2%, and SiO₂'s by −1 ± 8%. VASP's force constants, with our own sum, agreed within 3% in two cells.", "at_300_k_w_per_m_k": 0.775, "its_standard_error_over_the_cells": 0.01, "by_cell_at_300_k_w_per_m_k": {"1": 0.802, "2": 0.765, "3": 0.811, "4": 0.738, "5": 0.76, "6": 0.772}, "thermal_diffusivity_at_300_k_mm2_per_s": 0.307, "by_temperature_w_per_m_k": {"100 K": 0.431, "150 K": 0.569, "200 K": 0.663, "250 K": 0.729, "300 K": 0.775, "400 K": 0.832, "500 K": 0.864, "600 K": 0.883}}, "minimum_thermal_conductivity": {"method": "Cahill and Pohl's formula, for comparison, with the speeds of sound from Voigt's averages of VASP's r²SCAN+rVV10 elastic constants. For those a learned potential proposed how the ions follow a strain.", "known_error": "For about 75 oxides and nitrides, the value at 300 K was a median 1.0 times the measured one, and 0.7 to 1.6 for eight in ten. Such cells' Young's moduli average about a fifth under the measured ones, so the speeds are probably a tenth low.", "longitudinal_and_transverse_speeds_km_per_s": [4.76, 2.47], "at_300_k_w_per_m_k": 0.91, "at_high_temperature_w_per_m_k": 1.0}, "thermodynamics": {"method": "Our harmonic sums over the same r²SCAN+rVV10 modes of our DFT code, at constant volume.", "known_error": "They weren't checked against measurements. They leave out anharmonicity, expansion, the glass transition and the configurational entropy.", "heat_capacity_j_per_g_k": {"100 K": 0.17, "150 K": 0.248, "200 K": 0.308, "250 K": 0.352, "300 K": 0.385, "400 K": 0.427, "500 K": 0.452, "600 K": 0.466}, "vibrational_entropy_at_300_k_j_per_k_and_mole_of_atoms": 20.9, "zero_point_energy_mev_per_atom": 67.1}, "vibrations": {"method": "Our sums over the same harmonic r²SCAN+rVV10 modes and Allen–Feldman diffusivities of our DFT code, with the cells pooled. A participation ratio is 1 where all atoms share a mode's energy equally.", "known_error": "They weren't checked against measurements. In four cells of various glasses, VASP's wavenumbers agreed within about 5 cm⁻¹ (root mean square). So small a cell describes the lowest band poorly, and overstates a localised mode's participation ratio.", "columns": ["per cent of the modes", "their mean diffusivity in mm²/s", "per cent of the conductivity at 300 K", "their mean participation ratio at Γ", "per cent of the infrared intensity at Γ, by the Born charges of every cell"], "by_wavenumber_per_cm": {"0 to 100": [10.5, 0.512, 22.8, 0.25, 1.4], "100 to 200": [20.4, 0.38, 31.8, 0.35, 6.5], "200 to 300": [17.7, 0.283, 19.2, 0.39, 13.0], "300 to 400": [12.1, 0.207, 8.6, 0.31, 15.1], "400 to 500": [11.3, 0.202, 6.7, 0.24, 19.6], "500 to 600": [10.2, 0.218, 5.5, 0.2, 16.9], "600 to 700": [8.4, 0.216, 3.7, 0.17, 13.1], "700 to 800": [5.6, 0.152, 1.4, 0.11, 6.5], "800 to 900": [2.3, 0.102, 0.3, 0.05, 5.3], "900 to 1000": [1.4, 0.029, 0.0, 0.03, 2.3], "1000 to 1100": [0.2, 0.003, 0.0, 0.02, 0.2]}}, "dielectric_response": {"method": "Perturbation theory in r²SCAN+rVV10 by our DFT code, on a shifted 2×2×2 mesh, with the ions' part from the harmonic modes at Γ. One soft mode can dominate that part in a cell, so these are medians over every cell.", "known_error": "These weren't themselves checked against measurements. In 356 oxide cells both constants were a median 2% above those of a method in VASP, whose static constant erred by about 25% against measured oxides. That one was 1.6 to 1.8 times too high for five of nine films with much La or Zr, and only 0.4 to 0.6 of the four highest measured constants, those of Nb₂O₅, SrTa₂O₆, LaLuO₃ and a bismuth borate.", "electronic_dielectric_constant": 4.29, "static_dielectric_constant": 15.9, "mean_born_charges_e": {"O": -2.09, "Sn": 4.18, "W": 5.77, "Zn": 2.3}}, "run_times": ["r²SCAN+rVV10 relaxation, perturbation theory with a field and Allen–Feldman sums in our DFT code, 6 runs (97 to 103 atoms): 632 to 861 s each on 16 vCPUs (AMD EPYC)."]}